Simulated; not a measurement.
{"formula": "GdPd2Ga", "space_group": "Pnma", "property": "electric field gradients and quadrupole couplings", "method": {"name": "r²SCAN", "program": "our DFT code", "known_error": "In our tests on 74 crystals, none a known magnet or with a U, 83 quadrupole couplings lay typically 10% from the measured ones, but small ones can be far off, and in four salts with nearly degenerate d orbitals Fe's Mössbauer splittings were mostly 1.6 to 3 times too large."}, "notes": ["The gradients are for atoms at rest. Vzz is the tensor's principal value of largest size. A coupling is the size of eQVzz/h, for the isotope's tabulated quadrupole moment Q (Stone, IAEA, INDC(NDS)-0833, 2021).", "Spin–orbit coupling is left out, which can move the gradients at and beside Gd. In our tests it moved some heavy elements' by next to nothing, and Bi's in Bi₂Se₃ by over half.", "The gradient at Pd is what is left of large parts that cancel. In our repeats of gradients over 0.3 × 10²¹ V/m² that passed our other checks, our DFT code's and VASP's sizes differed by over a quarter at 3 of 36 sites of Pd and 12 of 55 of Pt.", "The gradient at Gd is less sure than the known error says: in our tests on three metals, Gd's was 0.4 to 1.6 times the measured one.", "The gradients are those of the magnetic state, whose order, uneven filling of the orbitals or slight distortion can give a site a gradient or an asymmetry that the structure's symmetry forbids. Where it makes a site's atoms differ, the largest is given. An NQR line leaves out the hyperfine field of that order, which would split it.", "The remaining notes are on the crystal's structure and ground state.", "r²SCAN can choose the wrong magnetic order in a metal."], "caution": "Some of these results are doubtful; see the notes after them.", "values": {"sites": {"Gd": {"Vzz_1e21_V_per_m2": 7.65, "asymmetry": 0.55, "isotope": "155Gd", "quadrupole_coupling_size_MHz": 235, "highest_NQR_line_MHz": 123}, "Pd": {"Vzz_1e21_V_per_m2": -6.47, "asymmetry": 0.81, "isotope": "105Pd", "quadrupole_coupling_size_MHz": 103, "highest_NQR_line_MHz": 28.2}, "Ga": {"Vzz_1e21_V_per_m2": 4.88, "asymmetry": 0.1, "Vzz_axis": "at 83° to its shortest bond (to Pd)", "isotope": "69Ga", "quadrupole_coupling_size_MHz": 20.2, "highest_NQR_line_MHz": 10.1}}}, "structure": {"cell": {"a": 7.423, "b": 7.087, "c": 5.62}, "sites": [["Gd", "4c", 0.0309, 0.25, 0.1451], ["Pd", "8d", 0.1801, 0.0521, 0.5903], ["Ga", "4c", 0.3824, 0.25, 0.8555]], "relaxed_in": "r²SCAN", "starting_structure": "a calculated one from the Materials Project"}, "ground_state": {"method": "r²SCAN", "program": "our DFT code", "energy_above_hull_meV_per_atom": 0, "magnetic_order": "ferromagnetic", "kind_of_order_is_decided_in_this_method": false}, "notes_on_the_results": {"notes": ["Among the atoms of Ga, Vzz lies along 2 different directions.", "By Löwdin's projections, Ga's p orbital along the axis of Vzz holds 0.76 electrons, and the two across it 0.86 each on average. These counts move charge from anions to cations, so they compare only between sites with like neighbours, and to about 0.03 electron. In our tests an imbalance of under 0.2 electron followed the gradient poorly.", "At Gd and Pd, a coarser mesh of k-points may change the gradient by up to a quarter, or by 0.04 × 10²¹ V/m² where it is small.", "Where the asymmetry is near 1, Vzz's sign and axis say little.", "The remaining notes are on the crystal's structure and ground state.", "The magnetic order is undecided, since the lowest states are too close to rank with confidence."]}, "run_times": {"this_property": ["Our DFT code, r²SCAN single point with electric field gradients, 2 runs (16 atoms, spin-polarised): 99 s (300 k-points) and 3.6 min (672 k-points) on 16 vCPUs (AMD EPYC).", "Our DFT code, r²SCAN single point (16 atoms, 300 k-points, spin-polarised): 1.9 min on 16 vCPUs (AMD EPYC).", "Together these used 1.9 vCPU-hours."]}}